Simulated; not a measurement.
{"formula": "Sr2FeZrO6", "space_group": "P4/mmm", "property": "electric field gradients and quadrupole couplings", "method": {"name": "r²SCAN+U (U = 2.5 eV on Fe)", "program": "dft", "known_error": "In our tests on 74 crystals, none a known magnet or with a U, 83 quadrupole couplings lay typically 10% from the measured ones, but small ones can be far off, and in four salts with nearly degenerate d orbitals Fe's Mössbauer splittings were mostly 1.6 to 3 times too large."}, "notes": ["The gradients are for atoms at rest. Vzz is the tensor's principal value of largest size. A coupling is the size of eQVzz/h, for the isotope's tabulated quadrupole moment Q (Stone, IAEA, INDC(NDS)-0833, 2021). A site's number counts its element's sites in the structure's order.", "The gradients are those of the magnetic state, whose order, uneven filling of the orbitals or slight distortion can give a site a gradient or an asymmetry that the structure's symmetry forbids. Where it makes a site's atoms differ, the largest is given. An NQR line leaves out the hyperfine field of that order, which would split it.", "The remaining notes are on the crystal's structure and ground state.", "r²SCAN+U can choose the wrong magnetic order, or give one to a crystal that really has none."], "caution": "Some of these results are doubtful; see the notes after them.", "values": {"sites": {"Sr": {"Vzz_1e21_V_per_m2": 0.05, "asymmetry": 0.0, "isotope": "87Sr", "quadrupole_coupling_size_MHz": 0.383, "highest_NQR_line_MHz": 0.064}, "Fe": {"Vzz_1e21_V_per_m2": -7.8, "asymmetry": 0.0}, "Zr": {"Vzz_1e21_V_per_m2": 13.0, "asymmetry": 0.0, "isotope": "91Zr", "quadrupole_coupling_size_MHz": 55.4, "highest_NQR_line_MHz": 16.6}, "O1": {"Vzz_1e21_V_per_m2": -3.11, "asymmetry": 0.56, "Vzz_axis": "at right angles to c (towards a neighbouring Zr)", "isotope": "17O", "quadrupole_coupling_size_MHz": 1.92, "highest_NQR_line_MHz": 0.547}, "O2": {"Vzz_1e21_V_per_m2": 12.8, "asymmetry": 0.25, "Vzz_axis": "at right angles to c (towards a neighbouring Fe)", "isotope": "17O", "quadrupole_coupling_size_MHz": 7.9, "highest_NQR_line_MHz": 2.34}, "O3": {"Vzz_1e21_V_per_m2": 6.52, "asymmetry": 0.0, "Vzz_axis": "along c (towards a neighbouring Fe)", "isotope": "17O", "quadrupole_coupling_size_MHz": 4.04, "highest_NQR_line_MHz": 1.21}}}, "structure": {"cell": {"a": 4.054, "c": 7.864}, "sites": [["Sr", "2g", 0, 0, 0.2309], ["Fe", "1c", 0.5, 0.5, 0], ["Zr", "1d", 0.5, 0.5, 0.5], ["O", "2e", 0, 0.5, 0.5], ["O", "2f", 0, 0.5, 0], ["O", "2h", 0.5, 0.5, 0.2343]], "relaxed_in": "r²SCAN+U (U = 2.5 eV on Fe)", "starting_structure": "a calculated one from the Alexandria database"}, "ground_state": {"method": "r²SCAN+U", "program": "dft", "energy_above_hull_meV_per_atom": 52, "magnetic_order": "ferromagnetic"}, "notes_on_the_results": {"notes": ["By Löwdin's projections, O1's p orbital along the axis of Vzz holds 1.67 electrons, and the two across it 1.67 each on average; O2's p orbital along the axis of Vzz holds 1.49 electrons, and the two across it 1.76 each on average; O3's p orbital along the axis of Vzz holds 1.55 electrons, and the two across it 1.72 each on average. These counts move charge from anions to cations, so they compare only between sites with like neighbours, and to about 0.03 electron. In our tests such counts followed large changes of a gradient, but not always those of about 10%.", "At Sr, Fe and Zr, a coarser mesh of k-points may change the gradient by up to a quarter, or by 0.04 × 10²¹ V/m² where it is small.", "The remaining notes are on the crystal's structure and ground state.", "The Fe ions lie on a symmetry axis and, by a rough count from the net moment, may have their d level partly filled, and no run started from a Jahn–Teller distortion that alternates from ion to ion. So r²SCAN+U could have missed a gap that needs such a distortion, or an order of the orbitals or charges.", "The electrons with a U may settle in several states, and this is the lowest that a search found in this cell.", "The crystal comes out as a metal with its U, which suits insulators: a U favours moments, and an order of charges or orbitals that would open a gap can be missed."]}, "run_times": {"this_property": ["r²SCAN+U single point with electric field gradients, 2 runs (10 atoms, spin-polarised): 30 s (1,440 k-points) and 50 s (3,072 k-points) on 16 vCPUs (Intel Xeon).", "r²SCAN+U single point (10 atoms, 1,024 k-points, spin-polarised): 41 s on 16 vCPUs (Intel Xeon).", "Together these used 32 vCPU-minutes."]}}